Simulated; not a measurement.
{"formula": "Zn5Ga", "space_group": "Amm2", "property": "relaxed structure and formation energy", "method": {"name": "r²SCAN", "program": "dft", "known_error": "On alloys and other crystals with few anions or none in our tests, it missed measured formation enthalpies by 0.05 eV per atom and volumes by 1.5% on average. Its competing phases and elements may have used any of our builds. Put on one zero, their energies agreed within 0.13 meV per atom in nine of ten, but about one magnetic run in fifty ended in another state."}, "notes": ["The hull is built from a list of measured and predicted phases of these elements, in the same method. Most of those were relaxed by a learned potential and then loosely by DFT, which in a few left the potential's cell as it was.", "The states at the Fermi level are averaged over about 0.1 eV.", "A label such as Zn1 counts that element's sites, in the structure's order.", "The formation energy is relative to hcp Zn and α-Ga."], "structure": {"cell": {"a": 5.156, "b": 2.627, "c": 13.467}, "sites": [["Zn", "2a", 0, 0, 0], ["Zn", "2a", 0, 0, 0.3329], ["Zn", "2a", 0, 0, 0.6664], ["Zn", "2b", 0.5, 0, 0.1097], ["Zn", "2b", 0.5, 0, 0.772], ["Ga", "2b", 0.5, 0, 0.441]], "relaxed_in": "r²SCAN", "before_relaxation": {"source": "a calculated one, made by putting other elements into a structure from the Materials Project or the Crystallography Open Database and relaxing it with the learned potential PET-OMat", "space_group": "Amm2", "cell": {"a": 4.992, "b": 2.729, "c": 13.995}, "sites": [["Zn", "2a", 0, 0, 0], ["Zn", "2a", 0, 0, 0.3317], ["Zn", "2a", 0, 0, 0.6658], ["Zn", "2b", 0.5, 0, 0.1111], ["Zn", "2b", 0.5, 0, 0.7727], ["Ga", "2b", 0.5, 0, 0.4416]]}}, "values": {"formation_energy_eV_per_atom": 0.051, "energy_above_hull_meV_per_atom": 51, "cohesive_energy_eV_per_atom": 1.65, "band_gap_eV": 0.0, "states_at_fermi_level_per_eV_per_atom": 0.24, "unenhanced_sommerfeld_coefficient_mJ_per_K2_per_mol_of_atoms": 0.56, "density_g_per_cm3": 7.22, "volume_Å3_per_atom": 15.2, "magnetic_order": "none", "dimensions_of_bonding": 3, "is_polar": true, "nearest_neighbours_Å": {"Zn–Zn": 2.55, "Zn–Ga": 2.62}, "neighbours": {"Zn1": "8 Zn (6 at 2.60 to 2.63 and 2 at 2.97 Å) and 4 Ga at 3.00 Å [anticuboctahedron]", "Zn2": "10 Zn (6 at 2.60 to 2.63 and 4 at 3.01 Å) and 2 Ga at 2.96 Å [anticuboctahedron]", "Zn3": "12 Zn (6 at 2.60 to 2.63 and 6 at 2.94 to 2.99 Å) [anticuboctahedron]", "Zn4": "10 Zn (4 at 2.55 to 2.63 and 6 at 2.97 to 2.99 Å) and 2 Ga at 2.62 Å [anticuboctahedron]", "Zn5": "10 Zn (4 at 2.55 to 2.63 and 6 at 2.94 to 3.01 Å) and 2 Ga at 2.63 Å [anticuboctahedron]", "Ga": "10 Zn (4 at 2.62 to 2.63 and 6 at 2.96 to 3.00 Å) and 2 Ga at 2.63 Å [anticuboctahedron]"}, "lowest_mixture_of_other_formulas": [{"formula": "Zn", "share_of_atoms": 0.833}, {"formula": "Ga", "share_of_atoms": 0.167}], "energy_above_that_mixture_meV_per_atom": 51}, "notes_on_the_results": {"notes": ["DFT reaches this structure both by itself and after a learned potential has taken the relaxation's first steps. No distortion of lower symmetry was looked for, except any that an order of spins or orbitals brings, so the crystal may be unstable against one.", "Another structure of this formula, one from Alexandria in space group P4/mmm, is level with the crystal, and its volume is about 2% smaller.", "No lower state came from starting with parallel spins."]}, "run_times": {"relaxation_and_ground_state": ["The learned potential PET-MAD, first guess at the structure, which DFT may not use (6 atoms): 12 s on 4 vCPUs (AMD EPYC).", "r²SCAN single point, 5 runs (6 atoms): from 5 s (360 k-points, light settings) to 19 s (360 k-points, spin-polarised, light settings) on 4 vCPUs (AMD EPYC), summing to 65 s.", "r²SCAN relaxation, 4 runs (6 atoms): from 10 s (144 k-points, 6 steps) to 36 s (400 k-points, 14 steps) on 4 vCPUs (AMD EPYC), summing to 78 s.", "r²SCAN relaxation (6 atoms, 960 k-points, 9 steps): 29 s on 16 vCPUs (Intel Xeon).", "r²SCAN single point with band energies (6 atoms, 450 k-points, bands at 412 k-points): 7 s on 16 vCPUs (AMD EPYC).", "Together these used 20 vCPU-minutes."]}}